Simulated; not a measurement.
{"formula": "YbMn2Ge2", "space_group": "I4/mmm", "property": "plasma frequency and Fermi velocity", "method": {"name": "r²SCAN", "program": "The DFT code and BoltzTraP2 26.3.1", "known_error": "In our tests on 28 metals, its plasma frequencies missed the measured ones by 13% in the median and were mostly too high, most of all in the magnets Fe and FeSn, at 1.7 and 2.6 times the measured."}, "notes": ["BoltzTraP2 interpolated the bands from 525 irreducible k-points. The sums over the Fermi surface are at 300 K, without spin–orbit coupling. The plasma frequency is Drude's, unscreened. All electrons are taken to have one mean free path λ, which isn't calculated. Correlations that make electrons heavier are left out.", "These are the figures of the magnetic order that is given, and can change much with that order.", "The remaining notes are on the crystal's structure and ground state.", "r²SCAN binds trivalent Yb too weakly, by about 0.6 eV for each Yb atom beyond its usual error, and divalent YbCl₂ by 0.4, in our tests against measurement. It also puts Yb's filled 4f levels too high, which narrows the gap of a compound of divalent Yb or closes it.", "r²SCAN can give a metal moments that are too large, or that the real one lacks, and can choose the wrong order.", "r²SCAN's large moments on Mn made several metals' volumes over 5% too large in our tests."], "caution": "The crystal's structure or ground state is in some doubt; see the notes after the results.", "values": {"plasma_frequency_eV": 1.69, "rms_fermi_velocity_1e5_m_per_s": 2.1, "resistivity_times_mean_free_path_1e-16_ohm_m2": 37.8, "lowest_plasma_frequency_eV": 1.59, "highest_plasma_frequency_eV": 1.74, "resistivity_times_mean_free_path_along_best_axis_1e-16_ohm_m2": 35.8, "resistivity_times_mean_free_path_along_worst_axis_1e-16_ohm_m2": 42.7}, "structure": {"cell": {"a": 4.108, "c": 10.792}, "sites": [["Yb", "2a", 0, 0, 0], ["Mn", "4d", 0, 0.5, 0.25], ["Ge", "4e", 0, 0, 0.3841]], "relaxed_in": "r²SCAN", "starting_structure": "a calculated one from the Materials Project"}, "ground_state": {"method": "r²SCAN", "program": "dft", "energy_above_hull_meV_per_atom": 0, "magnetic_order": "antiferromagnetic"}, "notes_on_the_results": {"notes": ["The plasma frequency is 1.74 eV in the ab plane and 1.59 along c, with a root mean square of 1.69. On their own k-mesh, these sums have 0.45 states per eV and atom at the Fermi level.", "The resistivity times λ is 35.8 × 10⁻¹⁶ Ω m² in the ab plane and 42.7 along c, with a harmonic mean of 37.8.", "The remaining notes are on the crystal's structure and ground state.", "Spin–orbit coupling takes the ground state's density of states at the Fermi level from 0.48 to 1.15 per eV per atom. So large a change may come from a sharp peak, and is then unreliable."]}, "run_times": {"this_property": ["r²SCAN single point with band energies (5 atoms, 972 k-points, bands at 89 k-points, spin-polarised): 2.1 min on 4 vCPUs (AMD EPYC).", "r²SCAN single point with band energies, 4 runs (5 atoms, 972 k-points, spin-polarised): from 40 s (bands at 210 k-points) to 50 s (bands at 525 k-points) on 16 vCPUs (AMD EPYC), summing to 2.9 min.", "BoltzTraP2, band interpolation and Boltzmann transport, 3 runs (5 atoms, 22 bands): from 8 s (89 irreducible k-points) to 14 s (525 irreducible k-points) on 4 vCPUs (AMD EPYC), summing to 32 s.", "Together these used 57 vCPU-minutes."]}}